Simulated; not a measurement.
{"formula": "LiAsF6·3H2O", "space_group": "P6_3mc", "property": "shifts of the vibrations at Γ with pressure", "method": {"name": "harmonic modes at Γ, from force constants by displacements in r²SCAN+rVV10, in cells with 2% less and more volume, with the shape and atoms relaxed", "program": "The DFT code, with our own scripts for the modes and their slopes", "known_error": "In our tests on 14 insulators without moments, half of 62 measured slopes, all under 10 cm⁻¹ per GPa, were met within 0.4, and nine in ten within 1.1."}, "notes": ["A Grüneisen parameter is −d ln ν/d ln V, and a slope is that times the frequency over the bulk modulus, both at zero pressure and 0 K.", "Under 50 cm⁻¹ neither a Grüneisen parameter nor a slope counts as a value, since a small error in the forces can change them much.", "In our tests, two codes' Grüneisen parameters differed by up to 0.15 for lines above 170 cm⁻¹, and mostly by up to 0.4 for those from 90 to 150, and none under 90 was compared. For a line near 90 cm⁻¹ that pressure softens fast, they were −5.9 and −4.4.", "Polar modes are taken at their transverse frequencies.", "The remaining notes are on the crystal's structure and ground state.", "The gap in r²SCAN+rVV10 is typically 20 to 30% too narrow, by our tests."], "values": {"highest_mode_slope_cm-1_per_GPa": 9.0, "highest_mode_gruneisen_parameter": 0.05, "least_gruneisen_parameter_of_modes_from_50_cm-1": -1.28, "modes": [{"frequency_cm-1": 43, "symmetry": "E2", "allowed_in": "Raman", "gruneisen_parameter": null, "slope_cm-1_per_GPa": null, "kinetic_energy_and_motion": "F 93%; turns AsF₆ groups"}, {"frequency_cm-1": 45, "symmetry": "B1", "allowed_in": "neither Raman nor infrared", "gruneisen_parameter": null, "slope_cm-1_per_GPa": null, "kinetic_energy_and_motion": "F 60%, As 39%; shifts AsF₆ groups"}, {"frequency_cm-1": 53, "symmetry": "A2", "allowed_in": "neither Raman nor infrared", "gruneisen_parameter": 6.4, "slope_cm-1_per_GPa": 14.7, "kinetic_energy_and_motion": "O 44%, F 32%, H 24%; shifts H₂O groups"}, {"frequency_cm-1": 70, "symmetry": "E1", "allowed_in": "Raman and infrared", "gruneisen_parameter": 2.6, "slope_cm-1_per_GPa": 7.9, "kinetic_energy_and_motion": "F 98%; turns AsF₆ groups"}, {"frequency_cm-1": 71, "symmetry": "B2", "allowed_in": "neither Raman nor infrared", "gruneisen_parameter": 7.0, "slope_cm-1_per_GPa": 21.5, "kinetic_energy_and_motion": "F 63%, H 22%; turns AsF₆ groups"}, {"frequency_cm-1": 82, "symmetry": "A1", "allowed_in": "Raman and infrared", "gruneisen_parameter": 3.0, "slope_cm-1_per_GPa": 10.7, "kinetic_energy_and_motion": "O 59%, F 15%; shifts H₂O groups"}, {"frequency_cm-1": 83, "symmetry": "E2", "allowed_in": "Raman", "gruneisen_parameter": 2.4, "slope_cm-1_per_GPa": 8.6, "kinetic_energy_and_motion": "F 57%, As 41%; shifts AsF₆ groups"}, {"frequency_cm-1": 131, "symmetry": "E1", "allowed_in": "Raman and infrared", "gruneisen_parameter": 2.3, "slope_cm-1_per_GPa": 13.0, "kinetic_energy_and_motion": "O 55%; shifts H₂O groups"}, {"frequency_cm-1": 132, "symmetry": "B2", "allowed_in": "neither Raman nor infrared", "gruneisen_parameter": 1.6, "slope_cm-1_per_GPa": 9.2, "kinetic_energy_and_motion": "F 37%, O 33%, H 29%"}, {"frequency_cm-1": 137, "symmetry": "A2", "allowed_in": "neither Raman nor infrared", "gruneisen_parameter": 2.4, "slope_cm-1_per_GPa": 14.1, "kinetic_energy_and_motion": "F 70%, O 16%; turns AsF₆ groups"}, {"frequency_cm-1": 161, "symmetry": "E2", "allowed_in": "Raman", "gruneisen_parameter": 2.0, "slope_cm-1_per_GPa": 14.2, "kinetic_energy_and_motion": "O 57%, H 34%; shifts H₂O groups"}, {"frequency_cm-1": 165, "symmetry": "E1", "allowed_in": "Raman and infrared", "gruneisen_parameter": 1.8, "slope_cm-1_per_GPa": 12.9, "kinetic_energy_and_motion": "O 62%, H 31%; shifts H₂O groups"}, {"frequency_cm-1": 170, "symmetry": "E1", "allowed_in": "Raman and infrared", "gruneisen_parameter": 1.66, "slope_cm-1_per_GPa": 12.3, "kinetic_energy_and_motion": "O 68%, H 22%; shifts H₂O groups"}, {"frequency_cm-1": 188, "symmetry": "E2", "allowed_in": "Raman", "gruneisen_parameter": 1.3, "slope_cm-1_per_GPa": 10.6, "kinetic_energy_and_motion": "O 76%; shifts H₂O groups"}, {"frequency_cm-1": 222, "symmetry": "E2", "allowed_in": "Raman", "gruneisen_parameter": 0.7, "slope_cm-1_per_GPa": 6.8, "kinetic_energy_and_motion": "F 49%, O 40%"}, {"frequency_cm-1": 238, "symmetry": "E1", "allowed_in": "Raman and infrared", "gruneisen_parameter": 0.29, "slope_cm-1_per_GPa": 3.0, "kinetic_energy_and_motion": "F 98%; bends AsF₆ groups"}, {"frequency_cm-1": 241, "symmetry": "A2", "allowed_in": "neither Raman nor infrared", "gruneisen_parameter": 0.39, "slope_cm-1_per_GPa": 4.0, "kinetic_energy_and_motion": "H 43%, F 29%, O 28%"}, {"frequency_cm-1": 246, "symmetry": "B1", "allowed_in": "neither Raman nor infrared", "gruneisen_parameter": 1.81, "slope_cm-1_per_GPa": 19.3, "kinetic_energy_and_motion": "O 92%; shifts H₂O groups"}, {"frequency_cm-1": 250, "symmetry": "E2", "allowed_in": "Raman", "gruneisen_parameter": 1.02, "slope_cm-1_per_GPa": 11.1, "kinetic_energy_and_motion": "F 52%, O 40%"}, {"frequency_cm-1": 263, "symmetry": "B2", "allowed_in": "neither Raman nor infrared", "gruneisen_parameter": 0.43, "slope_cm-1_per_GPa": 4.9, "kinetic_energy_and_motion": "F 91%; bends AsF₆ groups"}, {"frequency_cm-1": 265, "symmetry": "A2", "allowed_in": "neither Raman nor infrared", "gruneisen_parameter": 0.05, "slope_cm-1_per_GPa": 0.6, "kinetic_energy_and_motion": "F 69%, H 26%; bends AsF₆ groups"}, {"frequency_cm-1": 291, "symmetry": "B1", "allowed_in": "neither Raman nor infrared", "gruneisen_parameter": 0.9, "slope_cm-1_per_GPa": 11.3, "kinetic_energy_and_motion": "O 86%; shifts H₂O groups"}, {"frequency_cm-1": 293, "symmetry": "B2", "allowed_in": "neither Raman nor infrared", "gruneisen_parameter": 0.53, "slope_cm-1_per_GPa": 6.8, "kinetic_energy_and_motion": "H 51%, O 41%; turns H₂O groups"}, {"frequency_cm-1": 296, "symmetry": "E2", "allowed_in": "Raman", "gruneisen_parameter": 1.72, "slope_cm-1_per_GPa": 22.1, "kinetic_energy_and_motion": "Li 66%, O 17%, H 16%"}, {"frequency_cm-1": 315, "symmetry": "A1", "allowed_in": "Raman and infrared", "gruneisen_parameter": 1.15, "slope_cm-1_per_GPa": 15.7, "kinetic_energy_and_motion": "O 86%; shifts H₂O groups"}, {"frequency_cm-1": 323, "symmetry": "E1", "allowed_in": "Raman and infrared", "gruneisen_parameter": 0.87, "slope_cm-1_per_GPa": 12.1, "kinetic_energy_and_motion": "O 46%, H 25%"}, {"frequency_cm-1": 338, "symmetry": "A1", "allowed_in": "Raman and infrared", "gruneisen_parameter": 1.81, "slope_cm-1_per_GPa": 26.5, "kinetic_energy_and_motion": "Li 84%"}, {"frequency_cm-1": 351, "symmetry": "B2", "allowed_in": "neither Raman nor infrared", "gruneisen_parameter": -1.28, "slope_cm-1_per_GPa": -19.5, "kinetic_energy_and_motion": "H 97%; turns H₂O groups"}, {"frequency_cm-1": 353, "symmetry": "A1", "allowed_in": "Raman and infrared", "gruneisen_parameter": 0.06, "slope_cm-1_per_GPa": 0.9, "kinetic_energy_and_motion": "F 97%; bends AsF₆ groups"}, {"frequency_cm-1": 355, "symmetry": "B1", "allowed_in": "neither Raman nor infrared", "gruneisen_parameter": 0.1, "slope_cm-1_per_GPa": 1.5, "kinetic_energy_and_motion": "F 99%; bends AsF₆ groups"}, {"frequency_cm-1": 365, "symmetry": "E2", "allowed_in": "Raman", "gruneisen_parameter": 0.17, "slope_cm-1_per_GPa": 2.7, "kinetic_energy_and_motion": "F 93%; bends AsF₆ groups"}, {"frequency_cm-1": 368, "symmetry": "E1", "allowed_in": "Raman and infrared", "gruneisen_parameter": 0.18, "slope_cm-1_per_GPa": 2.8, "kinetic_energy_and_motion": "F 89%; bends AsF₆ groups"}, {"frequency_cm-1": 368, "symmetry": "A1", "allowed_in": "Raman and infrared", "gruneisen_parameter": -0.1, "slope_cm-1_per_GPa": -1.7, "kinetic_energy_and_motion": "F 61%, As 28%; bends AsF₆ groups"}, {"frequency_cm-1": 373, "symmetry": "B1", "allowed_in": "neither Raman nor infrared", "gruneisen_parameter": -0.08, "slope_cm-1_per_GPa": -1.3, "kinetic_energy_and_motion": "F 66%, As 31%; bends AsF₆ groups"}, {"frequency_cm-1": 378, "symmetry": "E1", "allowed_in": "Raman and infrared", "gruneisen_parameter": 0.12, "slope_cm-1_per_GPa": 2.0, "kinetic_energy_and_motion": "F 53%, As 26%; bends AsF₆ groups"}, {"frequency_cm-1": 388, "symmetry": "E2", "allowed_in": "Raman", "gruneisen_parameter": -0.14, "slope_cm-1_per_GPa": -2.4, "kinetic_energy_and_motion": "H 70%; turns H₂O groups"}, {"frequency_cm-1": 394, "symmetry": "E2", "allowed_in": "Raman", "gruneisen_parameter": 0.03, "slope_cm-1_per_GPa": 0.5, "kinetic_energy_and_motion": "F 63%, As 24%; bends AsF₆ groups"}, {"frequency_cm-1": 397, "symmetry": "E1", "allowed_in": "Raman and infrared", "gruneisen_parameter": -1.0, "slope_cm-1_per_GPa": -17.1, "kinetic_energy_and_motion": "H 83%; turns H₂O groups"}, {"frequency_cm-1": 416, "symmetry": "E2", "allowed_in": "Raman", "gruneisen_parameter": -0.31, "slope_cm-1_per_GPa": -5.5, "kinetic_energy_and_motion": "H 60%, O 19%; turns H₂O groups"}, {"frequency_cm-1": 428, "symmetry": "A1", "allowed_in": "Raman and infrared", "gruneisen_parameter": -0.93, "slope_cm-1_per_GPa": -17.3, "kinetic_energy_and_motion": "H 78%; turns H₂O groups"}, {"frequency_cm-1": 516, "symmetry": "B1", "allowed_in": "neither Raman nor infrared", "gruneisen_parameter": 1.44, "slope_cm-1_per_GPa": 32.2, "kinetic_energy_and_motion": "Li 96%"}, {"frequency_cm-1": 533, "symmetry": "E1", "allowed_in": "Raman and infrared", "gruneisen_parameter": 0.44, "slope_cm-1_per_GPa": 10.1, "kinetic_energy_and_motion": "F 35%, Li 31%, H 24%"}, {"frequency_cm-1": 555, "symmetry": "E1", "allowed_in": "Raman and infrared", "gruneisen_parameter": 0.18, "slope_cm-1_per_GPa": 4.3, "kinetic_energy_and_motion": "F 71%; stretches As–F antisymmetrically"}, {"frequency_cm-1": 573, "symmetry": "E2", "allowed_in": "Raman", "gruneisen_parameter": 0.16, "slope_cm-1_per_GPa": 3.9, "kinetic_energy_and_motion": "F 88%; stretches As–F antisymmetrically"}, {"frequency_cm-1": 598, "symmetry": "A2", "allowed_in": "neither Raman nor infrared", "gruneisen_parameter": 0.25, "slope_cm-1_per_GPa": 6.5, "kinetic_energy_and_motion": "H 100%; turns H₂O groups"}, {"frequency_cm-1": 628, "symmetry": "B1", "allowed_in": "neither Raman nor infrared", "gruneisen_parameter": -0.06, "slope_cm-1_per_GPa": -1.7, "kinetic_energy_and_motion": "H 53%, F 33%; turns H₂O groups"}, {"frequency_cm-1": 654, "symmetry": "E2", "allowed_in": "Raman", "gruneisen_parameter": -0.01, "slope_cm-1_per_GPa": -0.2, "kinetic_energy_and_motion": "H 80%; turns H₂O groups"}, {"frequency_cm-1": 655, "symmetry": "E1", "allowed_in": "Raman and infrared", "gruneisen_parameter": 0.2, "slope_cm-1_per_GPa": 5.7, "kinetic_energy_and_motion": "H 80%, F 16%; turns H₂O groups"}, {"frequency_cm-1": 655, "symmetry": "A1", "allowed_in": "Raman and infrared", "gruneisen_parameter": 0.05, "slope_cm-1_per_GPa": 1.5, "kinetic_energy_and_motion": "F 86%; stretches As–F"}, {"frequency_cm-1": 662, "symmetry": "B1", "allowed_in": "neither Raman nor infrared", "gruneisen_parameter": 0.11, "slope_cm-1_per_GPa": 3.1, "kinetic_energy_and_motion": "F 97%; stretches As–F symmetrically"}, {"frequency_cm-1": 676, "symmetry": "A1", "allowed_in": "Raman and infrared", "gruneisen_parameter": 0.2, "slope_cm-1_per_GPa": 5.7, "kinetic_energy_and_motion": "F 85%; stretches As–F"}, {"frequency_cm-1": 695, "symmetry": "E2", "allowed_in": "Raman", "gruneisen_parameter": 0.16, "slope_cm-1_per_GPa": 4.8, "kinetic_energy_and_motion": "F 65%, As 29%; stretches As–F antisymmetrically"}, {"frequency_cm-1": 705, "symmetry": "E1", "allowed_in": "Raman and infrared", "gruneisen_parameter": 0.2, "slope_cm-1_per_GPa": 6.0, "kinetic_energy_and_motion": "F 56%, As 27%; stretches As–F antisymmetrically"}, {"frequency_cm-1": 719, "symmetry": "B1", "allowed_in": "neither Raman nor infrared", "gruneisen_parameter": 0.17, "slope_cm-1_per_GPa": 5.4, "kinetic_energy_and_motion": "F 41%, H 37%, As 19%; stretches As–F antisymmetrically"}, {"frequency_cm-1": 1603, "symmetry": "E1", "allowed_in": "Raman and infrared", "gruneisen_parameter": -0.02, "slope_cm-1_per_GPa": -1.7, "kinetic_energy_and_motion": "H 92%; bends H₂O groups"}, {"frequency_cm-1": 1614, "symmetry": "E2", "allowed_in": "Raman", "gruneisen_parameter": -0.01, "slope_cm-1_per_GPa": -1.0, "kinetic_energy_and_motion": "H 92%; bends H₂O groups"}, {"frequency_cm-1": 1632, "symmetry": "A1", "allowed_in": "Raman and infrared", "gruneisen_parameter": -0.02, "slope_cm-1_per_GPa": -1.2, "kinetic_energy_and_motion": "H 93%; bends H₂O groups"}, {"frequency_cm-1": 1685, "symmetry": "B1", "allowed_in": "neither Raman nor infrared", "gruneisen_parameter": 0.04, "slope_cm-1_per_GPa": 2.6, "kinetic_energy_and_motion": "H 93%; bends H₂O groups"}, {"frequency_cm-1": 3727, "symmetry": "E2", "allowed_in": "Raman", "gruneisen_parameter": 0.06, "slope_cm-1_per_GPa": 9.3, "kinetic_energy_and_motion": "H 96%; stretches O–H symmetrically"}, {"frequency_cm-1": 3730, "symmetry": "B1", "allowed_in": "neither Raman nor infrared", "gruneisen_parameter": 0.06, "slope_cm-1_per_GPa": 9.2, "kinetic_energy_and_motion": "H 96%; stretches O–H symmetrically"}, {"frequency_cm-1": 3732, "symmetry": "E1", "allowed_in": "Raman and infrared", "gruneisen_parameter": 0.06, "slope_cm-1_per_GPa": 9.8, "kinetic_energy_and_motion": "H 96%; stretches O–H symmetrically"}, {"frequency_cm-1": 3750, "symmetry": "A1", "allowed_in": "Raman and infrared", "gruneisen_parameter": 0.07, "slope_cm-1_per_GPa": 11.1, "kinetic_energy_and_motion": "H 96%; stretches O–H symmetrically"}, {"frequency_cm-1": 3793, "symmetry": "A2", "allowed_in": "neither Raman nor infrared", "gruneisen_parameter": 0.05, "slope_cm-1_per_GPa": 8.0, "kinetic_energy_and_motion": "H 93%; stretches O–H antisymmetrically"}, {"frequency_cm-1": 3796, "symmetry": "B2", "allowed_in": "neither Raman nor infrared", "gruneisen_parameter": 0.05, "slope_cm-1_per_GPa": 8.2, "kinetic_energy_and_motion": "H 93%; stretches O–H antisymmetrically"}, {"frequency_cm-1": 3797, "symmetry": "E1", "allowed_in": "Raman and infrared", "gruneisen_parameter": 0.05, "slope_cm-1_per_GPa": 8.2, "kinetic_energy_and_motion": "H 93%; stretches O–H antisymmetrically"}, {"frequency_cm-1": 3804, "symmetry": "E2", "allowed_in": "Raman", "gruneisen_parameter": 0.05, "slope_cm-1_per_GPa": 9.0, "kinetic_energy_and_motion": "H 93%; stretches O–H antisymmetrically"}], "bulk_modulus_GPa": 23, "percent_change_of_axes_for_1_percent_of_volume": {"a": 0.21, "c": 0.57}}, "structure": {"cell": {"a": 8.269, "c": 5.285}, "sites": [["Li", "2a", 0, 0, -0.0043], ["H", "12d", 0.0597, 0.3049, 0.2399], ["As", "2b", "1/3", "2/3", 0.8844], ["O", "6c", 0.1115, 0.8885, 0.2461], ["F", "6c", 0.2338, 0.7662, 0.6971], ["F", "6c", 0.4328, 0.5672, 0.076]], "relaxed_in": "r²SCAN+rVV10", "starting_structure": "a calculated one from the Materials Project"}, "ground_state": {"method": "r²SCAN+rVV10", "program": "dft", "energy_above_hull_meV_per_atom": 0, "magnetic_order": "none"}, "notes_on_the_results": {"notes": ["A separate calculation of its harmonic spectrum, by frozen waves, found no imaginary mode at its own wavevectors."]}, "run_times": {"this_property": ["r²SCAN+rVV10 relaxation in a fixed cell, 5 runs (34 atoms, 175 k-points): from 11 s (1 step) to 28 s (4 steps) on 16 vCPUs (AMD EPYC), summing to 1.7 min.", "r²SCAN+rVV10 finite-difference Γ-point phonons with their ground state, 3 runs (34 atoms, 45 k-points): 3.7 to 4.2 min each on 16 vCPUs (Intel Xeon), summing to 12 min.", "Together these used 3.7 vCPU-hours."]}}